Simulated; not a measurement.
{"step": "Al(CH3)2Cl* → Al(CH3)2* + Cl*", "covered_by": "acac*, 4 in the cell, or 2.2 a nm²", "abbreviations": {"acac": "acetylacetonate, C5H7O2"}, "face": "θ-CuAl₂(001)", "about": "Part of a network of reactions for the thermal atomic layer deposition of CuAl2 on itself. The slab was cut from the crystal at rev-vdW-DF2's lattice (a = 6.044, c = 4.870 Å), and is 7.1 Å thick, with its lowest 55% of atoms held and Al outermost. In rev-vdW-DF2 it had the lowest surface energy of 29 endings of 9 low-index faces that aren't polar, each in its smallest cell, at chemical potentials midway between those of the film's equilibria with its two neighbouring solids. In rev-vdW-DF2's tests of this slab with Cl, CO and an adatom, a finer k-mesh than the energies' moved an energy of adsorption by up to 0.07 eV (5.8%), a wider cell (where the site was the same) by 0.02 eV (1.8%), and more held layers by 0.10 eV (8.0%), where the percentages are of those energies' mean size. The film is taken to be this form of the crystal, though it may grow in another, or be amorphous.", "method": "Plane-wave PAW DFT in our DFT code. rev-vdW-DF2 made the structures and vibrations, from starts that learned potentials proposed, and r²SCAN+rVV10, optB88-vdW and RPBE are single points on those structures. optB88-vdW is close kin to rev-vdW-DF2, so their agreement shows little. RPBE has no dispersion, so it binds large fragments too weakly, to the slab and to each other. A star marks what is adsorbed. Energies are electronic, with no zero-point energy unless they say so. PET-MAD ran with D3 dispersion. The slab is Al80Cu30, with its lowest 60 atoms held, in a cell of 1.83 nm² by 25 Å, with a dipole correction. Its k-mesh is 2×2 shifted for structures and 3×3 for energies, which are extrapolated from a Gaussian smearing of 0.2 eV. Each energy had a search for lower electronic states. rev-vdW-DF2's also tested for a magnet, and the other methods have spin only where it found one. In a bond or a structure the slab's atoms are marked (s) and the layer's (l), and z is from the slab's highest atom under the layer alone. Atoms count as bonded within 1.22 times the sum of their covalent radii plus 0.1 Å, and hollows of different stacking aren't told apart. Wavenumbers are with the slab held still, so by the reduced mass the stretch of a bond to one of its atoms is too low, by up to about half where that atom is much the lighter. The layer is held still too, so the stretch of a heavy atom's bond to one of its light atoms can be several times too low. The layer's copies are spectators, and whatever the equation names is added to them. Every structure has that same count, which stay whole on the slab but are arranged anew, and its energy is taken against the layer alone, as its own search arranged it, which needn't be the lowest way. What is added can squeeze the spectators into the rest of a small cell, which can cost more than on a wide face at this coverage. Only a metal atom that is added, bare or in a complex, may bond to spectators, and not if one of its ligands is their like. Any other bond to one counts as another species, and so as another step. Whether such a layer would form, or last at a process's temperature, isn't tested here. Each reactant and product is at its lowest found, in a cell of its own with the whole layer. But Al(CH3)2Cl* was sought by landing the free molecule, so a lower form may lie behind a barrier. A path may pass through such a form, and the values still count from the given one.", "the_layer_alone_in_rev-vdW-DF2": {"copies_by_their_bonds": {"C to 1 Al; O to 1 Al; O to 2 Al": 4}}, "search": "The learned potential PET-MAD began 18 scans and 40 guesses with the bonds half made, tried tops in 64 further arrangements of the spectators, and refined the lowest. DFT tried 3 of its lowest paths, and a lower one may exist. Moves between sites, of the spectators too, are taken to be faster than the step.", "known_errors": ["Against 15 barriers of small molecules on Ru, Rh, Ir and NiAl, derived from measurements (three are those of functionals that match molecular beams, one of them RPBE), the mean absolute error was 0.41 eV (46% of the mean size) in rev-vdW-DF2, 0.50 (55%) in r²SCAN+rVV10, 0.35 (39%) in optB88-vdW and 0.16 (18%) in RPBE. On average rev-vdW-DF2 put the 7 from the gas 0.56 eV (77%) too low, the 5 splittings on the surface 0.29 eV (31%) too low and the 3 recombinations 0.28 eV (22%) too high. In rev-vdW-DF2, 29 differences between them of over 0.2 eV (0.87 on average) were 58% off, and 86% had the right sign. So rev-vdW-DF2 missed our pass mark (0.2 eV and 25%, with differences under 50% off and 85% right in sign). RPBE met it. Trends between faces are barely tested. No measured case had a halogen, a precursor or a large ligand, or was on Mo or a silicide.", "In all 26 whole reactions that were checked against tabulated enthalpies (of metal halides, carbonyls and RuO₄), all four methods put the way from the gaseous precursor to the film too far uphill, by a mean 1.6 to 1.9 eV a molecule (47% to 57% of the mean size). Their spread doesn't show this error, and how it's shared among the steps is unknown.", "That check is of clean faces. Among spectators only two values were checked, water's binding among O on Ru and CO's barrier to burning among O on Rh (with 0.44 of a layer, against the measured 0.5), and the mean absolute error was 0.18 eV (20% of the mean size) in rev-vdW-DF2, 0.33 (37%) in r²SCAN+rVV10, 0.18 (21%) in optB88-vdW and 0.27 (30%) in RPBE. These are too few for a pass.", "A lower arrangement may exist. A fragment that is no step's reactant has seldom had such a start.", "Of 161 random states and tops on covered faces, a search twice as long from another seed found one lower by over 0.1 eV for 29 (18%), by 1.12 eV at most, and only a higher one for 25. It found one for 1 of the 2 that had none.", "In 14 random cases with no spin in the narrower cells, VASP's r²SCAN+rVV10 gave the saddles' heights over their two ends within 0.008 eV of this program's on average (1.0% of their mean size), and 0.04 eV at worst."], "outcome": "The top is a saddle that was converged on DFT's forces, with a negative curvature along its mode. DFT relaxations from its two sides gave the structures before and after it. Those could stop at 0.05 eV/Å, so either may be a shelf and no true minimum.", "top_above_the_reactants_eV": {"covered": {"rev-vdW-DF2": 0.78, "r²SCAN+rVV10": 0.79, "optB88-vdW": 0.81, "RPBE": 0.98, "range": "0.20 eV, 24% of their mean size (0.03 eV without RPBE)"}, "clean": {"rev-vdW-DF2": 0.41, "r²SCAN+rVV10": 0.51, "optB88-vdW": 0.42, "RPBE": 0.37}}, "top_above_the_free_molecule_eV": {"covered": {"rev-vdW-DF2": -0.73, "r²SCAN+rVV10": -0.78, "optB88-vdW": -0.98, "RPBE": 1.1, "range": "2.08 eV, 232% of their mean size (0.25 eV without RPBE)", "signs": "differ, but only by RPBE's"}, "clean": {"rev-vdW-DF2": -0.92, "r²SCAN+rVV10": -0.94, "optB88-vdW": -0.97, "RPBE": -0.2}}, "rise_of_the_top_from_the_clean_face_eV": {"rev-vdW-DF2": 0.19, "r²SCAN+rVV10": 0.16, "optB88-vdW": -0.01, "RPBE": 1.3, "range": "1.31 eV, 316% of their mean size (0.20 eV without RPBE)", "signs": "too near zero to tell"}, "rates": {"about": "By transition-state theory, at kT/h over the highest in free energy of the top and the two sides, with no tunnelling, diffusion or count of equivalent paths. Where two fragments meet, a constant is per site, and is to be multiplied by both coverages. The adsorbate's atoms vibrate harmonically on a rigid slab, with imaginary modes and those under 50 cm⁻¹ raised to that, which understates the entropy of what is loosely bound. They leave out the layer's own vibrations and the entropy of its arrangements. The products apart have no energy here, so no rise to them is counted.", "°C": [200, 300, 400], "forward": {"rev-vdW-DF2_zero_point_change_to_the_top_eV": -0.02, "rev-vdW-DF2_prefactor_over_the_top_at_300_°C_per_s": "1.6e+12", "log10_rate_constant_per_s": {"rev-vdW-DF2": [4.1, 5.5, 6.5], "r²SCAN+rVV10": [3.9, 5.4, 6.4], "optB88-vdW": [3.7, 5.2, 6.3], "RPBE": [1.9, 3.7, 5.0], "range": [2.2, 1.8, 1.5], "range_without_RPBE": [0.4, 0.3, 0.2]}}, "from_the_gas": {"about": "Of an ideal gas that is trapped at every collision, and then either leaves or takes this step, on 15 sites a nm². It assumes a free way to where the path begins, which may be a ready hole in the layer, so the real chance may be orders of magnitude lower.", "collisions_per_site_and_s_at_10_Pa": [8400.0, 7600.0, 7000.0], "log10_chance_per_collision_if_the_way_in_is_free": {"rev-vdW-DF2": [-0.1, -0.6, -1.3], "r²SCAN+rVV10": [0.0, -0.4, -1.0], "optB88-vdW": [0.0, 0.0, -0.1], "RPBE": [-18.8, -16.6, -15.0], "range": [18.8, 16.6, 14.9], "range_without_RPBE": [0.1, 0.6, 1.2]}}}, "in_rev-vdW-DF2": {"apart": {"Al(CH3)2Cl*": "Cl to 1 Al; Al to a spectator's O", "Al(CH3)2*": "Al to 2 Al; Al to a spectator's O"}, "along_the_path": {"before": {"eV_against_the_top_on_the_structures_mesh": -0.83, "parting_Al1–Cl10_Å": 2.31, "bonded": "Cl to 1 Al; Al to a spectator's O"}, "top": {"eV_against_the_top_on_the_structures_mesh": 0.0, "parting_Al1–Cl10_Å": 3.23, "bonded": "Al to 1 Al; Cl to 1 Al; Al to a spectator's O"}, "after": {"eV_against_the_top_on_the_structures_mesh": -0.14, "parting_Al1–Cl10_Å": 3.41, "bonded": "Al to 1 Al; Cl to 2 Al; Al to a spectator's O"}}, "at_the_top": {"bonds_to_the_slab_Å": {"Al1–Al(s)": [2.8], "Cl10–Al(s)": [2.28]}, "own_bonds_Å": {"Al1–C2": 1.99, "Al1–C6": 2.0}, "bader_charge_e": -0.28, "bader_charges_e": {"Al1": 2.06, "C2": -0.67, "C6": -0.68, "Cl10": -0.84}, "work_function_eV": {"the_layer_alone": 3.61, "with_it": 3.54}, "wavenumbers_cm-1": "37 98 99 114 135 144 183 185 220 226 283 320 547 550 611 628 663 685 1147 1156 1380 1399 1409 1419 2884 2914 2935 2981 3006 3038", "to_the_nearest_spectators_Å": ["Al1–O(l) 1.90", "H3–H(l) 2.08", "H3–H(l) 3.35"], "structure_Å": "Al1 0.00 0.00 2.34; C2 -0.71 0.44 4.14; H3 -1.48 1.21 4.24; H4 0.17 0.75 4.73; H5 -1.09 -0.48 4.61; C6 1.44 -1.36 2.62; H7 1.11 -2.41 2.51; H8 1.75 -1.23 3.67; H9 2.35 -1.21 2.02; Cl10 -1.73 -2.70 1.94; Al(s) -1.56 0.48 0.06; Al(s) -1.04 -2.46 -0.22; O(l) 1.00 1.47 1.67; H(l) -3.49 1.00 3.78; H(l) -3.98 3.20 3.24"}}, "notes": ["Al(CH3)2Cl* is bound differently on the clean face (Al to 2 Al; Cl to 1 Al), so the two faces' values are of unlike states.", "Some of the clean face's values are from a cell of another width.", "In RPBE the reactant lies above the free molecule at this structure, so barriers and rates from that state mean little there."], "doubts": ["The barrier to getting through the layer from the gas has no estimate here, and may be what limits this step.", "Some of these results are doubtful; see the notes after them."], "notes_on_the_results": {"doubts": ["Al(CH3)2Cl*, with the layer, moves an atom of the slab by about 1.03 Å, so it doesn't simply lie on the face as that was cut.", "Al(CH3)2*, with the layer, moves an atom of the slab by about 1.0 Å, so it doesn't simply lie on the face as that was cut.", "On a rigid slab the saddle has no imaginary mode, so its lowest one is left out of the rates.", "The top, with the layer, moves an atom of the slab by about 1.07 Å, so it doesn't simply lie on the face as that was cut."]}, "run_times": ["a search for a fragment's layers with the learned potential PET-MAD (250 atoms): 6,349 s on 16 vCPUs (AMD EPYC).", "anneals by molecular dynamics, and relaxations with a learned potential, and not DFT (166 atoms): 135 s on one shared H100.", "relaxations with a learned potential, and not DFT (166 atoms): 4 s on one shared H100.", "rev-vdW-DF2 relaxation of a slab in our DFT code, 5 runs (166 atoms): 133 to 567 s each on 16 vCPUs (AMD EPYC, Intel Xeon).", "rev-vdW-DF2 single point on a slab in our DFT code, with a search for lower electronic states, 4 runs (166 to 176 atoms): 58 to 535 s each on 16 vCPUs (AMD EPYC, Intel Xeon).", "a search for a fragment's poses with the learned potential PET-MAD (120 atoms): 1,114 s on 16 vCPUs (AMD EPYC).", "a search for a step's saddles with the learned potential PET-MAD, 2 runs (120 to 176 atoms): 905 to 5,811 s each on 16 vCPUs (AMD EPYC, Intel Xeon).", "a search for a fragment's poses among spectators with the learned potential PET-MAD (176 atoms): 3,040 s on 16 vCPUs (AMD EPYC).", "rev-vdW-DF2 search for a saddle and its ends in our DFT code, with the learned potential PET-MAD choosing the steps (176 atoms): 3,235 s on 16 vCPUs (AMD EPYC).", "r²SCAN+rVV10 single point on a slab in our DFT code, with a search for lower electronic states, 2 runs (166 to 176 atoms): 215 to 309 s each on 16 vCPUs (AMD EPYC).", "optB88-vdW single point on a slab in our DFT code, with a search for lower electronic states, 2 runs (166 to 176 atoms): 130 to 135 s each on 16 vCPUs (AMD EPYC, Intel Xeon).", "RPBE single point on a slab in our DFT code, with a search for lower electronic states, 2 runs (166 to 176 atoms): 93 to 102 s each on 16 vCPUs (AMD EPYC).", "rev-vdW-DF2 force constants of an adsorbate by finite differences in our DFT code, 2 runs (176 atoms): 832 to 1,578 s each on 16 vCPUs (AMD EPYC, Intel Xeon)."]}